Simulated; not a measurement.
{"formula": "NiPt2O6", "space_group": "P-31m", "property": "magnetic ground state among collinear orders", "method": {"name": "r²SCAN", "program": "dft", "known_error": "On oxides and halides that come out as metals without a U in our tests, it told rightly whether a magnet has a net moment or is an antiferromagnet in 25 of 44, and gave moments to 32 of 38 that have no magnetic order. Its competing phases and elements may have used any of our builds. Put on one zero, their energies agreed within 0.13 meV per atom in nine of ten, but about one magnetic run in fifty ended in another state."}, "notes": ["The moments are spins alone, and a site's is that within a sphere whose radius is about 0.4 of its atom's shortest bond.", "The values with spin–orbit coupling rest on a further run, with no atom moved and the spins started along c. All the others leave it out.", "In our tests r²SCAN made most magnetic metals' net moments too large, a few by over half. A weak moment can be several times too large, and even a large one may not be real.", "Without a U, r²SCAN can turn an insulating oxide or halide with moments into a metal."], "caution": "Some of these results are doubtful; see the notes after them.", "structure": {"cell": {"a": 5.123, "c": 4.172}, "sites": [["Ni", "1a", 0, 0, 0], ["Pt", "2d", "1/3", "2/3", 0.5], ["O", "6k", 0.3435, 0, 0.2492]], "relaxed_in": "r²SCAN", "starting_structure": "a calculated one from the Alexandria database"}, "values": {"magnetic_order": "ferromagnetic", "kind_of_order_is_decided_in_this_method": true, "net_moment_μB_per_formula_unit": 4.0, "magnetisation_T": 0.49, "site_moments_μB": {"Ni": 1.75, "Pt": 0.25, "O": 0.26}, "spin_polarisation_at_fermi_level_percent": -99, "whole_band_gap_of_the_insulating_spin_eV": 1.91, "with_spin_orbit": {"sizes_of_spin_moments_μB": {"Ni": 1.74, "Pt": 0.22, "O": 0.24}, "net_spin_moment_μB_per_formula_unit": 3.83}, "without_it_on_the_same_k_points": {"sizes_of_spin_moments_μB": {"Ni": 1.75, "Pt": 0.25, "O": 0.26}, "net_spin_moment_μB_per_formula_unit": 4.0}, "list_of_orders": [{"order": "parallel spins", "energy_meV_per_magnetic_atom": 0}, {"order": "spins opposed in all of the Ni–Ni pairs at 4.17 Å and none at 5.12 Å", "energy_meV_per_magnetic_atom": 64}, {"order": "parallel spins on Ni", "energy_meV_per_magnetic_atom": 104}, {"order": "spins opposed in all of the Ni–Ni pairs at 4.17 Å and 2/3 at 5.12 Å", "energy_meV_per_magnetic_atom": 113}]}, "ground_state": {"method": "r²SCAN", "program": "dft", "energy_above_hull_meV_per_atom": 114}, "notes_on_the_results": {"notes": ["By their coarse meshes of k-points, the list's energies can be several meV off.", "The polarisation is averaged over about 0.1 eV, and is negative since it favours the minority spin.", "This is the lowest state found from 15 collinear starts. The list's distances and energies, per Ni, are from rougher runs with fewer k-points, on the structure relaxed from parallel spins. With the two compared states relaxed and with the full k-points, the best other state lies 61 meV per Ni higher. The list leaves out further states, from +117 up.", "The Ni ions lie on a symmetry axis and, by a rough count from the net moment, may have their d level partly filled. Uniform strains that split it led to no clearly lower state, but no run started from a Jahn–Teller distortion that alternates from ion to ion. So r²SCAN could have missed a gap that needs such a distortion, or an order of the orbitals or charges.", "It is a half-metal, with its gap in the majority spin."]}}